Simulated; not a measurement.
{"formula": "Cs2PdCl4", "space_group": "P4/mmm", "property": "phonon spectrum", "method": {"name": "harmonic phonons by finite displacements in r²SCAN+rVV10", "program": "The DFT code for the forces and phonopy 4.13 for the interpolation, with our own scripts for the force constants and sums", "known_error": "In our tests of r²SCAN on insulators without moments, the highest optical frequency at Γ, without any longitudinal shift, was typically 1.3% from the measured one (91 crystals) and the entropy at 298 K 1.2% (62), with nine in ten within about 6 and 4%, but one soft polar mode was 30% too low."}, "notes": ["The force constants are from frozen waves at 7 distinct wavevectors, on a superlattice that is at least 17 Å across.", "The LO–TO splitting is from Born charges and ε∞ found by perturbation theory with r²SCAN.", "The optical frequencies at Γ are without the shift of the longitudinal modes.", "The sums over the modes are given whether or not the crystal survives to each temperature, and leave out anharmonicity and thermal expansion.", "An instability between the calculated wavevectors could be missed, as could a weak one to a uniform strain.", "The Debye temperature is that of a Debye spectrum with the same mean frequency, and can lie far from the usual one, which rests on the sound waves.", "The dispersion's lines are in the reciprocal axes of the conventional cell, and run from Γ up to the wave that doubles the primitive cell. A point with * is interpolated, which is least sure for the lowest branches, and can make a real mode imaginary. At ζ = 0 the longitudinal modes have their shift for that direction.", "The remaining notes are on the crystal's structure and ground state.", "In our tests on compounds of Rh, Ir, Pd, Pt or Au with oxygen or a halogen, the gap in r²SCAN+rVV10 was typically 30 to 50% narrower than HSE06's, which may itself be too wide."], "caution": "Some of these results are doubtful; see the notes after them.", "values": {"has_imaginary_modes": null, "highest_frequency_cm-1": 326, "optical_frequencies_at_gamma_cm-1": [59, 59, 64, 71, 71, 83, 96, 96, 110, 119, 158, 183, 183, 192, 263, 295, 315, 315], "highest_longitudinal_frequency_at_gamma_cm-1": 326, "frequencies_at_zone_boundary_cm-1": {"M": [8, 41, 41, 49, 60, 60, 63, 64, 77, 104, 104, 118, 122, 157, 185, 185, 186, 268, 294, 317, 317], "A": [19, 39, 43, 43, 47, 58, 79, 79, 79, 107, 107, 112, 127, 158, 182, 182, 186, 267, 292, 312, 312], "Z": [26, 26, 51, 51, 54, 54, 62, 69, 87, 107, 108, 108, 126, 163, 183, 183, 187, 262, 293, 314, 314], "X": [29, 36, 39, 41, 42, 67, 71, 72, 78, 94, 105, 115, 121, 158, 182, 185, 192, 264, 294, 311, 326], "R": [42, 42, 42, 44, 45, 49, 74, 75, 79, 105, 109, 110, 127, 161, 181, 184, 186, 264, 292, 310, 318]}, "dispersion_cm-1": {"(ζ, 0, 0)": {"ζ = 0": [0, 0, 0, 59, 59, 64, 71, 83, 88, 96, 96, 110, 119, 158, 183, 184, 192, 263, 295, 315, 326], "ζ = 1/8*": [8, 10, 14, 57, 60, 62, 71, 81, 87, 96, 98, 111, 120, 158, 183, 184, 192, 263, 295, 315, 326], "ζ = 1/4*": [16, 20, 27, 52, 57, 61, 71, 80, 83, 95, 101, 113, 120, 158, 183, 185, 192, 264, 294, 313, 326], "ζ = 3/8*": [24, 29, 36, 45, 49, 64, 71, 77, 79, 94, 104, 114, 121, 158, 182, 185, 192, 264, 294, 311, 326], "ζ = 1/2": [29, 36, 39, 41, 42, 67, 71, 72, 78, 94, 105, 115, 121, 158, 182, 185, 192, 264, 294, 311, 326]}, "(ζ, ζ, 0)": {"ζ = 0": [0, 0, 0, 59, 59, 64, 71, 83, 88, 96, 96, 110, 119, 158, 183, 184, 192, 263, 295, 315, 326], "ζ = 1/8*": [13, 14, 19, 55, 60, 60, 70, 80, 86, 97, 98, 112, 120, 158, 183, 184, 192, 263, 295, 315, 325], "ζ = 1/4*": [20, 26, 37, 49, 52, 62, 66, 74, 83, 100, 101, 114, 121, 158, 183, 185, 190, 265, 294, 316, 321], "ζ = 3/8*": [16, 36, 44, 48, 52, 62, 64, 67, 79, 103, 103, 117, 122, 157, 183, 185, 188, 267, 294, 316, 318], "ζ = 1/2": [8, 41, 41, 49, 60, 60, 63, 64, 77, 104, 104, 118, 122, 157, 185, 185, 186, 268, 294, 317, 317]}, "(0, 0, ζ)": {"ζ = 0": [0, 0, 0, 59, 59, 64, 71, 71, 96, 96, 97, 110, 119, 172, 183, 183, 192, 263, 295, 315, 315], "ζ = 1/8*": [15, 15, 23, 55, 55, 64, 69, 69, 96, 98, 98, 110, 120, 171, 183, 183, 191, 263, 294, 315, 315], "ζ = 1/4*": [30, 30, 44, 45, 45, 64, 65, 65, 93, 103, 103, 109, 123, 168, 183, 183, 189, 263, 293, 315, 315], "ζ = 3/8*": [32, 32, 42, 42, 60, 60, 61, 63, 89, 106, 106, 108, 125, 165, 183, 183, 188, 263, 293, 315, 315], "ζ = 1/2": [26, 26, 51, 51, 54, 54, 62, 69, 87, 107, 108, 108, 126, 163, 183, 183, 187, 262, 293, 314, 314]}}, "density_of_states": {"bin_width_cm-1": 20, "percent_of_modes": [1, 10, 15, 15, 3, 13, 5, 2, 2, 14, 0, 0, 0, 5, 5, 8, 1]}, "mean_frequency_cm-1": 135, "mean_frequency_by_element_cm-1": {"Cs": 58, "Pd": 149, "Cl": 169}, "debye_temperature_of_the_mean_frequency_K": 258, "widest_gap_cm-1": 70, "branch_groups": [{"branches": 13, "range_cm-1": [0, 127], "kinetic_energy_percent": {"Cs": 46, "Cl": 41, "Pd": 13}}, {"branches": 1, "range_cm-1": [157, 172], "kinetic_energy_percent": {"Cl": 67, "Pd": 30}}, {"branches": 3, "range_cm-1": [181, 192], "kinetic_energy_percent": {"Cl": 95}}, {"branches": 1, "range_cm-1": [262, 268], "kinetic_energy_percent": {"Cl": 100}}, {"branches": 1, "range_cm-1": [292, 295], "kinetic_energy_percent": {"Cl": 100}}, {"branches": 2, "range_cm-1": [310, 326], "kinetic_energy_percent": {"Cl": 56, "Pd": 44}}], "zero_point_energy_meV_per_atom": 25.0, "vibrational_free_energy_meV_per_atom": {"50 K": 23, "100 K": 16, "200 K": -12, "298 K": -51, "600 K": -215, "1000 K": -491}, "vibrational_entropy_J_per_K_mol_atoms": {"50 K": 9.0, "100 K": 19.4, "200 K": 33.6, "298 K": 42.8, "600 K": 59.8, "1000 K": 72.5}, "isochoric_heat_capacity_J_per_K_mol_atoms": {"50 K": 11.7, "100 K": 18.1, "200 K": 22.5, "298 K": 23.7, "600 K": 24.6, "1000 K": 24.8}, "isochoric_specific_heat_at_298_K_J_per_g_K": 0.323, "mean_on_site_force_constant_N_per_m": {"Cs": 32, "Pd": 221, "Cl": 75}, "rms_displacement_along_one_axis_at_298_K_Å": null, "rms_displacement_along_one_axis_at_0_K_Å": null, "rms_displacement_by_axis_at_298_K_Å": null}, "structure": {"cell": {"a": 7.396, "c": 4.604}, "sites": [["Cs", "2e", 0, 0.5, 0.5], ["Pd", "1a", 0, 0, 0], ["Cl", "4j", 0.2218, 0.2218, 0]], "relaxed_in": "r²SCAN+rVV10", "starting_structure": "a measured one from the Crystallography Open Database"}, "ground_state": {"method": "r²SCAN+rVV10", "program": "dft", "energy_above_hull_meV_per_atom": 8, "magnetic_order": "none"}, "notes_on_the_results": {"notes": ["The mode of 8 cm⁻¹ at M is within the calculation's noise of zero, and so might be imaginary.", "The zone's boundary is listed only where a wave doubles the cell. The softest mode there has 83% of its kinetic energy on Cs and 17% on Cl, and moves the atoms mostly perpendicular to c. Cs moves furthest.", "A mode at Γ or on the zone's boundary is too soft, beside the calculation's noise, to be sure of its frequency or that it's real, so the displacements are unsettled and may be far off, and the sums at 50 to 200 K are less sure than the rest."]}, "run_times": {"this_property": ["r²SCAN+rVV10 single point (7 atoms, 128 k-points): 13 s on 4 vCPUs (AMD EPYC).", "r²SCAN+rVV10 single point, 27 runs: from 9 s (7 atoms, 128 k-points) to 46 s (14 atoms, 64 k-points) on 16 vCPUs, summing to 7.8 min.", "r²SCAN DFPT permittivity and Born charges with their ground state (7 atoms, 54 k-points, further k-points of its own for the field's response): 17 s on 4 vCPUs (AMD EPYC).", "phonopy, phonon spectrum and thermal properties from given force constants (7 atoms): 2 s on 4 vCPUs (Intel Xeon).", "phonopy, phonon density of states from given force constants (7 atoms): 2 s on 4 vCPUs (AMD EPYC).", "phonopy, phonon dispersion from given force constants (7 atoms): 2 s on 4 vCPUs (Intel Xeon).", "Together these used 2.1 vCPU-hours."]}}